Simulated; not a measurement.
{"formula": "Zr3NiS", "space_group": "Pnma", "property": "optical response and colour of a metal", "method": {"name": "r²SCAN", "program": "dft", "known_error": "In our tests on 21 metals, its reflectance near 633 nm missed the measured one by 4 percentage points in the median, but by 19 to 28 in copper, TiN and AuAl₂, and in an earlier test by 38 in VN."}, "notes": ["The spectrum is that of independent particles, without local fields or spin–orbit coupling. The free electrons' damping isn't calculated, but taken as 0.1 eV. The transitions between bands are smeared by 0.1 eV, and their lifetimes, which would smooth peaks and dips, are left out.", "A reflectance is a flat surface's at normal incidence, and the colour is that of its mirror reflection in daylight. They and ε are means over polarisations. The film is free-standing and has that mean ε, and the sunlight is AM1.5G. The sphere is far smaller than the wavelength, and a value for a range is a mean over photon energy.", "The lowest plasmon is taken as the first energy at which ε₁ rises through zero with an ε₂ under 2, or under 5 if that zero is sharp. The strongest peak of energy loss can lie far higher. Over 8 eV ε₁ often grazes zero, so the plasmon can be many eV wide, and another zero could have counted. Its energy hasn't been tested against measurement."], "structure": {"cell": {"a": 7.271, "b": 3.522, "c": 14.465}, "sites": [["Zr", "4c", 0.0045, 0.25, 0.0953], ["Zr", "4c", 0.1325, 0.25, 0.5674], ["Zr", "4c", 0.3279, 0.25, 0.7681], ["Ni", "4c", 0.3942, 0.25, 0.2045], ["S", "4c", 0.2524, 0.25, 0.9464]], "relaxed_in": "r²SCAN", "starting_structure": "a calculated one from the Alexandria database"}, "values": {"unscreened_plasma_energy_of_free_electrons_eV": 2.68, "least_unscreened_plasma_energy_over_polarisations_eV": 1.55, "polarisation_of_plasmon_and_onset": "along b", "lowest_plasmon_eV": 17.96, "interband_onset_eV": null, "reflectance_percent": {"450 nm": 50, "550 nm": 52, "633 nm": 54, "650 nm": 54}, "permittivity_at_633_nm": {"ε1": 0.52, "ε2": 21}, "interband_ε2": {"0.5 eV": 55, "0.75 eV": 55, "1 eV": 42, "1.25 eV": 28, "1.5 eV": 28, "2 eV": 20, "3 eV": 15, "5 eV": 8.8}, "colour_CIELAB": {"L*": 77, "a*": 1, "b*": 2, "C*": 2}, "sunlight_absorbed_by_an_opaque_piece_percent": 43, "daylight_through_a_10_nm_film_percent": 24, "width_of_hyperbolic_range_eV": 0.0, "absorption_of_a_small_sphere_in_water_um2_per_um3": {"400 to 700 nm": 15, "700 to 1350 nm": 4.8}, "mean_interband_ε2_from_800_to_2500_nm": 41}, "ground_state": {"method": "r²SCAN", "program": "dft", "energy_above_hull_meV_per_atom": 82, "magnetic_order": "none"}, "notes_on_the_results": {"notes": ["The free electrons' plasma energy is 2.68 eV (2.3 along a, 3.7 along b and 1.6 along c). The plasmon is given for light polarised along b, where the crystal conducts best. That polarisation's ε₁ first rises through zero at 0.59 eV, but with an ε₂ of 62 that is too damped to count as a plasmon. The lowest zero that is sharp, or has little loss, is the plasmon at 17.96 eV.", "For light polarised along b, the ε₂ of the transitions between bands is already over 1 at 0.3 eV, the lowest energy that is looked at, so no onset is given. A clear window, in which it stays under 1 just above the plasmon, is looked for only where the plasmon lies under 5 eV.", "At 633 nm, by axis, ε is 1.1 + 18i along a, −1.2 + 20i along b and 1.7 + 24i along c. Depending on the polarisation, it reflects 51% along a, 55% along b and 56% along c, a contrast of 4 points by the unrounded values.", "The absorption of a small sphere of it in water has no strong, clear peak between 0.5 and 5 eV, but rises to 57 μm² per μm³ by 5 eV. The sphere's plasmon needs ε₁ near −3.5 and a small ε₂.", "From 0.69 eV to 2.84 eV, ε₁ is negative for one polarisation and positive for another, and that is the widest of several such stretches. But to count as hyperbolic it has to be larger in size than ε₂ in both, and no such range is 0.05 eV wide. Within that stretch it comes nearest at 1.31 eV, where ε is 5.4 + 29i along a, −7.1 + 27i along b and 7.6 + 29i along c."]}, "run_times": {"this_property": ["r²SCAN single point with independent-particle optics (20 atoms, 180 k-points, 90-point k-mesh for the optics, 312 bands, k·p interpolation between the k-points): 74 s on 16 vCPUs (Intel Xeon)."]}}